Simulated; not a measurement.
{"formula": "V2I3Br3", "space_group": "Pm", "property": "relaxed structure and formation energy", "method": {"name": "r²SCAN+U+rVV10 (U = 1 eV on V)", "program": "dft", "known_error": "On oxides and halides with a U in our tests, it missed measured formation enthalpies by 0.03 eV per atom and volumes by 2% on average. Its competing phases and elements may have used any of our builds. Put on one zero, their energies agreed within 0.13 meV per atom in nine of ten, but about one magnetic run in fifty ended in another state."}, "notes": ["The values with spin–orbit coupling rest on a further run, with no atom moved and the spins started along c. All the others leave it out.", "The hull is built from a list of measured and predicted phases of these elements, in the same method. Most of those were relaxed by a learned potential and then loosely by DFT, which in a few left the potential's cell as it was.", "The energies of the metals with a U, and of O₂, F₂ and Cl₂, each have a shift that is fitted to measured formation enthalpies.", "A label such as I1 counts that element's sites, in the structure's order.", "The formation energy is relative to V's fitted energy, solid I₂ and solid Br₂.", "Our list of phases has no other structure of this formula, so none was compared.", "Its gap is called direct or indirect in the zone of the magnetic cell, which is twice as large as the crystal's primitive cell and folds its bands.", "In our tests on five chlorides and bromides, the gap in r²SCAN with a U was up to 1.5 eV too narrow.", "r²SCAN+U+rVV10 can choose the wrong magnetic order, or give one to a crystal that really has none."], "caution": "Some of these results are doubtful; see the notes after them.", "structure": {"cell": {"a": 6.678, "b": 6.413, "c": 6.89, "beta": 118.31}, "sites": [["V", "2c", 0, 0.2528, 0], ["I", "1a", 0.0144, 0, 0.6852], ["I", "1a", 0.3257, 0, 0.3167], ["I", "1b", 0.6717, 0.5, 0.68], ["Br", "1a", 0.7069, 0, 0.0078], ["Br", "1b", 0.2978, 0.5, 0.995], ["Br", "1b", 0.9861, 0.5, 0.2845]], "relaxed_in": "r²SCAN+U+rVV10 (U = 1 eV on V)", "before_relaxation": {"source": "a calculated one from the Open Quantum Materials Database", "space_group": "Pm", "cell": {"a": 6.909, "b": 6.348, "c": 7.036, "beta": 118.64}, "sites": [["V", "2c", 0, 0.2602, 0], ["I", "1a", 0.0132, 0, 0.6945], ["I", "1a", 0.315, 0, 0.3067], ["I", "1b", 0.6772, 0.5, 0.6871], ["Br", "1a", 0.7231, 0, 0.0069], ["Br", "1b", 0.2879, 0.5, 0.9969], ["Br", "1b", 0.9871, 0.5, 0.281]]}}, "values": {"formation_energy_eV_per_atom": -0.776, "energy_above_hull_meV_per_atom": 50, "band_gap_eV": 0.93, "gap_is_direct": false, "least_direct_gap_eV": 1.0, "density_g_per_cm3": 4.62, "volume_Å3_per_atom": 32.47, "magnetic_order": "antiferromagnetic", "kind_of_order_is_decided_in_this_method": true, "net_moment_μB_per_formula_unit": 0.0, "formation_energy_with_spin_orbit_eV_per_atom": -0.768, "band_gap_with_spin_orbit_eV": 0.86, "dimensions_of_bonding": 1, "is_polar": true, "nearest_neighbours_Å": {"V–Br": 2.56, "V–I": 2.75}, "neighbours": {"V": "3 Br at 2.56 Å, 3 I (1 at 2.75 and 2 at 2.76 Å) and 2 V at 3.17 and 3.24 Å [VBr₃I₃ octahedron, angles 86 to 94°]", "I1, I2 and I3": "2 V at 2.75 to 2.76 Å (70 to 72° apart)", "Br1, Br2 and Br3": "2 V at 2.56 Å (77 to 79° apart)"}, "lowest_mixture_of_other_formulas": [{"formula": "VBr2", "space_group": "P-3m1", "share_of_atoms": 0.562, "formation_energy_eV_per_atom": -1.209, "structure_is_from": "the Materials Project"}, {"formula": "VI3", "space_group": "P-1", "share_of_atoms": 0.25, "formation_energy_eV_per_atom": -0.585, "structure_is_by_analogy": true}, {"formula": "I2", "share_of_atoms": 0.188}], "energy_above_that_mixture_meV_per_atom": 50}, "notes_on_the_results": {"notes": ["DFT reaches this structure both by itself and after a learned potential has taken the relaxation's first steps. No distortion of lower symmetry was looked for, except any that an order of spins or orbitals brings, so the crystal may be unstable against one.", "Through its 3 I and 3 Br, V shares faces with 2 V.", "The strongest bonds, judged by their lengths, form chains, and the shortest contact between those is I–I at 3.97 Å.", "Occupations of the d shells' natural orbitals, out of 1 for each spin, with U = 1 eV on V: V, majority 0.99, 0.98, 0.38, 0.32, 0.15 and minority 0.26, 0.24, 0.09, 0.07, 0.06.", "The electrons with a U may settle in several states, and this is the lowest that a search found in this cell."]}, "run_times": {"relaxation_and_ground_state": ["The learned potential PET-OMat, first guess at the structure, which DFT may not use (8 atoms): 9 s on 4 vCPUs (Intel Xeon).", "r²SCAN+U+rVV10 single point, 11 runs: from 23 s (8 atoms, 72 k-points, light settings) to 2.5 min (8 atoms, 48 k-points, spin-polarised) on 4 vCPUs (Intel Xeon), summing to 9.4 min.", "r²SCAN+U+rVV10 single point, 26 runs (spin-polarised): from 7 s (8 atoms, 90 k-points, light settings) to 77 s (8 atoms, 192 k-points) on 16 vCPUs, summing to 10 min.", "r²SCAN+U+rVV10 search for the lowest filling of the orbitals, 4 runs (spin-polarised, light settings): from 2.5 min (16 atoms, 8 k-points) to 11 min (8 atoms, 18 k-points) on 4 vCPUs (Intel Xeon), summing to 28 min.", "r²SCAN+U+rVV10 relaxation, 9 runs (spin-polarised): from 11 s (8 atoms, 72 k-points, 2 steps) to 76 s (16 atoms, 48 k-points, 7 steps) on 16 vCPUs, summing to 4.5 min.", "r²SCAN+U+rVV10 single point with band energies, 3 runs (16 atoms, spin-polarised): from 20 s (96 k-points, bands at 15 k-points) to 49 s (96 k-points, bands at 92 k-points) on 16 vCPUs, summing to 95 s.", "r²SCAN+U+rVV10+SOC single point with band energies (16 atoms, 24 k-points, bands at 15 k-points): 1.8 min on 16 vCPUs (AMD EPYC).", "Together these used 7.3 vCPU-hours."]}}